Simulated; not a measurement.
{"formula": "BaSrZnN2", "space_group": "I4mm", "property": "elastic stiffness", "method": {"name": "r²SCAN, from the stresses under strains of about 1% with the atoms relaxed, at 0 K", "program": "dft", "known_error": "In our tests of r²SCAN on semiconductors and insulators without moments, the bulk modulus was typically 6% from the measured one (167 crystals), and the shear modulus 4%, mostly too high (57)."}, "notes": ["The constants are the independent ones, in Voigt's notation, with x along a and y in the plane of a and b.", "The first three moduli are a polycrystal's, as Hill's means of Reuss's and Voigt's bounds, and they give the sound speeds and the Debye temperature. The hydrostatic bulk modulus is a single crystal's, in the limit of zero pressure. The minimum conductivity is Cahill's estimate of what vibrations alone would carry in the same solid fully disordered, at high temperature, and isn't the crystal's.", "An elastically stable crystal can still have unstable vibrations."], "values": {"bulk_modulus_GPa": 63.8, "shear_modulus_GPa": 28.9, "young_modulus_GPa": 75.3, "poisson_ratio": 0.3, "elastically_stable": true, "elastic_constants_GPa": {"C11": 103, "C12": 29.9, "C13": 43.4, "C33": 147, "C44": 17.9, "C66": 41.3}, "density_g_per_cm3": 5.07, "hydrostatic_bulk_modulus_GPa": 62.3, "bulk_modulus_bounds_GPa": [62.3, 65.2], "shear_modulus_bounds_GPa": [26.6, 31.2], "universal_anisotropy_index": 0.91, "bulk_over_shear_modulus": 2.21, "young_moduli_along_x_y_z_GPa": [87.2, 87.2, 119], "linear_compressibilities_along_x_y_z_per_TPa": [6.56, 6.56, 2.93], "longitudinal_sound_speed_km_per_s": 4.49, "transverse_sound_speed_km_per_s": 2.39, "mean_sound_speed_km_per_s": 2.67, "debye_temperature_K": 289, "minimum_lattice_thermal_conductivity_W_per_m_K": 0.68}, "structure": {"cell": {"a": 4.03, "c": 12.841}, "sites": [["Ba", "2a", 0, 0, 0], ["Sr", "2a", 0, 0, 0.3144], ["Zn", "2a", 0, 0, 0.6547], ["N", "2a", 0, 0, 0.5131], ["N", "2a", 0, 0, 0.7963]], "relaxed_in": "r²SCAN", "starting_structure": "a calculated one from the Open Quantum Materials Database"}, "ground_state": {"method": "r²SCAN", "program": "dft", "energy_above_hull_meV_per_atom": 33, "magnetic_order": "none"}, "notes_on_the_results": {"notes": ["The remaining notes are on the crystal's structure and ground state.", "At its size, the gap in r²SCAN is typically 20 to 40% too narrow, by our tests, and can be under half the real one."]}, "run_times": {"this_property": ["r²SCAN relaxation in a fixed cell for the elastic constants, 2 runs (5 atoms, 512 k-points, 4 steps): 17 to 18 s each on 16 vCPUs (AMD EPYC).", "r²SCAN relaxation in a fixed cell for the elastic constants, 2 runs (5 atoms, 512 k-points, 5 steps): 42 to 43 s each on 4 vCPUs (AMD EPYC).", "Together these used 15 vCPU-minutes."]}}